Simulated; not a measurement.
{"series": "The cleavage of fluorite-type crystals on (1 1 1)", "what_changes": "the crystal", "about": "These values are gathered from the members' own records, and the series may have further members that aren't given here. A pair of members is compared in the methods that have both. The methods disagree on it if two put it in opposite orders, each by more than any stated margin, and it's otherwise too close to tell if one is within that margin. Signs are counted likewise. A percentage is null where the mean size is within the margin. Agreement between methods doesn't show that they're right.", "quantities": [{"quantity": "the lowest relaxed work of separation, in J/m²", "methods_and_checks": [{"for": ["CaF2", "SrF2", "BaF2", "CeO2"], "about": "The work of separation is the energy to part the crystal at a cut, per unit area, and so is the sum of the two new faces' energies. The rigid one moves the two sides apart with no atom relaxed, and the traction is its slope with the opening. r²SCAN relaxed a member in VASP 6.6.1 (a patched build), and any other functional is a single point on its structures, strained to its own lattice but for HSE06 and r²SCAN+rVV10. On the cases calculated so far, the main method missed its check against published measurements, most of them taken from abstracts or at second hand: Griffith's toughness was off by 31% (0.18 MPa√m) at the median of 37 measured planes of brittle crystals, and too low in 25, and the order was right in 92% of the pairs whose measurements differ by over 30%. The plane of lowest toughness was one that is seen to cleave most readily in 36 of 47 crystals."}, {"for": ["CoSi2", "NiSi2", "PtAl2", "AuAl2"], "about": "The work of separation is the energy to part the crystal at a cut, per unit area, and so is the sum of the two new faces' energies. The rigid one moves the two sides apart with no atom relaxed, and the traction is its slope with the opening. r²SCAN relaxed a member in VASP 6.6.1 (a patched build), and any other functional is a single point on its structures, strained to its own lattice but for HSE06 and r²SCAN+rVV10. The main method missed its check against published measurements, most of them taken from abstracts or at second hand: Griffith's toughness was off by 64% (1.3 MPa√m) at the median of 12 measured planes of metallic crystals, and too low in 9, as plastic flow adds to the real one, and the order was right in 60% of the pairs whose measurements differ by over 30%. The plane of lowest toughness was one that is seen to cleave most readily in 36 of 47 crystals."}], "members": [{"member": "CaF2", "r2SCAN": 0.993, "PBEsol": 0.845, "r2SCAN+rVV10": 1.22, "HSE06": 0.787}, {"member": "CoSi2", "r2SCAN": 3.35, "PBEsol": 3.42, "RPBE": 2.62, "r2SCAN+rVV10": 3.84}, {"member": "NiSi2", "r2SCAN": 2.3, "PBEsol": 2.48, "RPBE": 1.809, "r2SCAN+rVV10": 2.76}, {"member": "SrF2", "r2SCAN": 0.881, "PBEsol": 0.766, "r2SCAN+rVV10": 1.075, "HSE06": 0.723}, {"member": "BaF2", "r2SCAN": 0.692, "PBEsol": 0.612, "r2SCAN+rVV10": 0.869, "HSE06": 0.582}, {"member": "CeO2", "r2SCAN": 1.716, "PBEsol": 1.604, "r2SCAN+rVV10": 2.13, "HSE06": 1.653}, {"member": "PtAl2", "r2SCAN": 2.57, "PBEsol": 2.6, "RPBE": 2.06, "r2SCAN+rVV10": 2.93}, {"member": "AuAl2", "r2SCAN": 2.46, "PBEsol": 2.45, "RPBE": 1.9, "r2SCAN+rVV10": 2.81}], "agreement": {"margin": 0.03, "all methods": {"on_each_member's_sign": {"agree": 8, "disagree": 0}, "on_each_pair's_order": {"agree": 27, "disagree": 0, "too_close_to_tell": 1}}, "PBEsol against r2SCAN": {"on_each_member's_sign": {"agree": 8, "disagree": 0}, "on_each_pair's_order": {"agree": 27, "disagree": 0, "too_close_to_tell": 1}, "mean_difference": -0.0231, "mean_absolute_difference_as_percent_of_the_mean_size": 5.0, "mean_absolute_difference_in_changes_between_members_as_percent_of_their_mean_size": 11.6}, "r2SCAN+rVV10 against r2SCAN": {"on_each_member's_sign": {"agree": 8, "disagree": 0}, "on_each_pair's_order": {"agree": 28, "disagree": 0}, "mean_difference": 0.334, "mean_absolute_difference_as_percent_of_the_mean_size": 17.9, "mean_absolute_difference_in_changes_between_members_as_percent_of_their_mean_size": 12.8}, "HSE06 against r2SCAN": {"on_each_member's_sign": {"agree": 4, "disagree": 0}, "on_each_pair's_order": {"agree": 6, "disagree": 0}, "mean_difference": -0.134, "mean_absolute_difference_as_percent_of_the_mean_size": 12.5, "mean_absolute_difference_in_changes_between_members_as_percent_of_their_mean_size": 15.0}, "RPBE against r2SCAN": {"on_each_member's_sign": {"agree": 4, "disagree": 0}, "on_each_pair's_order": {"agree": 6, "disagree": 0}, "mean_difference": -0.573, "mean_absolute_difference_as_percent_of_the_mean_size": 21.5, "mean_absolute_difference_in_changes_between_members_as_percent_of_their_mean_size": 23.5}}}, {"quantity": "the rigid work of separation, in J/m²", "methods_and_checks": [{"for": ["CaF2", "SrF2", "BaF2", "CeO2"], "about": "The work of separation is the energy to part the crystal at a cut, per unit area, and so is the sum of the two new faces' energies. The rigid one moves the two sides apart with no atom relaxed, and the traction is its slope with the opening. r²SCAN relaxed a member in VASP 6.6.1 (a patched build), and any other functional is a single point on its structures, strained to its own lattice but for HSE06 and r²SCAN+rVV10. On the cases calculated so far, the main method missed its check against published measurements, most of them taken from abstracts or at second hand: Griffith's toughness was off by 31% (0.18 MPa√m) at the median of 37 measured planes of brittle crystals, and too low in 25, and the order was right in 92% of the pairs whose measurements differ by over 30%. The plane of lowest toughness was one that is seen to cleave most readily in 36 of 47 crystals."}, {"for": ["CoSi2", "NiSi2", "PtAl2", "AuAl2"], "about": "The work of separation is the energy to part the crystal at a cut, per unit area, and so is the sum of the two new faces' energies. The rigid one moves the two sides apart with no atom relaxed, and the traction is its slope with the opening. r²SCAN relaxed a member in VASP 6.6.1 (a patched build), and any other functional is a single point on its structures, strained to its own lattice but for HSE06 and r²SCAN+rVV10. The main method missed its check against published measurements, most of them taken from abstracts or at second hand: Griffith's toughness was off by 64% (1.3 MPa√m) at the median of 12 measured planes of metallic crystals, and too low in 9, as plastic flow adds to the real one, and the order was right in 60% of the pairs whose measurements differ by over 30%. The plane of lowest toughness was one that is seen to cleave most readily in 36 of 47 crystals."}], "members": [{"member": "CaF2", "r2SCAN": 0.996, "PBEsol": 0.849, "r2SCAN+rVV10": 1.224}, {"member": "CoSi2", "r2SCAN": 3.46, "PBEsol": 3.52, "RPBE": 2.71, "r2SCAN+rVV10": 3.95}, {"member": "NiSi2", "r2SCAN": 2.43, "PBEsol": 2.59, "RPBE": 1.913, "r2SCAN+rVV10": 2.9}, {"member": "SrF2", "r2SCAN": 0.888, "PBEsol": 0.772, "r2SCAN+rVV10": 1.086}, {"member": "BaF2", "r2SCAN": 0.719, "PBEsol": 0.637, "r2SCAN+rVV10": 0.904}, {"member": "CeO2", "r2SCAN": 1.734, "PBEsol": 1.621, "r2SCAN+rVV10": 2.16}, {"member": "PtAl2", "r2SCAN": 2.8, "PBEsol": 2.79, "RPBE": 2.26, "r2SCAN+rVV10": 3.17}, {"member": "AuAl2", "r2SCAN": 2.52, "PBEsol": 2.5, "RPBE": 1.955, "r2SCAN+rVV10": 2.87}], "agreement": {"margin": 0.03, "all methods": {"on_each_member's_sign": {"agree": 8, "disagree": 0}, "on_each_pair's_order": {"agree": 27, "disagree": 1}}, "PBEsol against r2SCAN": {"on_each_member's_sign": {"agree": 8, "disagree": 0}, "on_each_pair's_order": {"agree": 27, "disagree": 1}, "mean_difference": -0.0335, "mean_absolute_difference_as_percent_of_the_mean_size": 4.6, "mean_absolute_difference_in_changes_between_members_as_percent_of_their_mean_size": 10.0}, "r2SCAN+rVV10 against r2SCAN": {"on_each_member's_sign": {"agree": 8, "disagree": 0}, "on_each_pair's_order": {"agree": 27, "disagree": 0, "too_close_to_tell": 1}, "mean_difference": 0.34, "mean_absolute_difference_as_percent_of_the_mean_size": 17.5, "mean_absolute_difference_in_changes_between_members_as_percent_of_their_mean_size": 12.1}, "RPBE against r2SCAN": {"on_each_member's_sign": {"agree": 4, "disagree": 0}, "on_each_pair's_order": {"agree": 6, "disagree": 0}, "mean_difference": -0.593, "mean_absolute_difference_as_percent_of_the_mean_size": 21.2, "mean_absolute_difference_in_changes_between_members_as_percent_of_their_mean_size": 21.5}}}, {"quantity": "the peak of the rigid traction, in GPa", "methods_and_checks": [{"for": ["CaF2", "SrF2", "BaF2", "CeO2"], "about": "The work of separation is the energy to part the crystal at a cut, per unit area, and so is the sum of the two new faces' energies. The rigid one moves the two sides apart with no atom relaxed, and the traction is its slope with the opening. r²SCAN relaxed a member in VASP 6.6.1 (a patched build), and any other functional is a single point on its structures, strained to its own lattice but for HSE06 and r²SCAN+rVV10. On the cases calculated so far, the main method missed its check against published measurements, most of them taken from abstracts or at second hand: Griffith's toughness was off by 31% (0.18 MPa√m) at the median of 37 measured planes of brittle crystals, and too low in 25, and the order was right in 92% of the pairs whose measurements differ by over 30%. The plane of lowest toughness was one that is seen to cleave most readily in 36 of 47 crystals."}, {"for": ["CoSi2", "NiSi2", "PtAl2", "AuAl2"], "about": "The work of separation is the energy to part the crystal at a cut, per unit area, and so is the sum of the two new faces' energies. The rigid one moves the two sides apart with no atom relaxed, and the traction is its slope with the opening. r²SCAN relaxed a member in VASP 6.6.1 (a patched build), and any other functional is a single point on its structures, strained to its own lattice but for HSE06 and r²SCAN+rVV10. The main method missed its check against published measurements, most of them taken from abstracts or at second hand: Griffith's toughness was off by 64% (1.3 MPa√m) at the median of 12 measured planes of metallic crystals, and too low in 9, as plastic flow adds to the real one, and the order was right in 60% of the pairs whose measurements differ by over 30%. The plane of lowest toughness was one that is seen to cleave most readily in 36 of 47 crystals."}], "members": [{"member": "CaF2", "r2SCAN": 8.92, "PBEsol": 8.04, "r2SCAN+rVV10": 9.93}, {"member": "CoSi2", "r2SCAN": 31.5, "PBEsol": 30.2, "RPBE": 26.3, "r2SCAN+rVV10": 32.4}, {"member": "NiSi2", "r2SCAN": 24.7, "PBEsol": 23.2, "RPBE": 20.1, "r2SCAN+rVV10": 25.6}, {"member": "SrF2", "r2SCAN": 7.82, "PBEsol": 7.07, "r2SCAN+rVV10": 8.7}, {"member": "BaF2", "r2SCAN": 6.04, "PBEsol": 5.56, "r2SCAN+rVV10": 6.84}, {"member": "CeO2", "r2SCAN": 14.7, "PBEsol": 14.9, "r2SCAN+rVV10": 16.2}, {"member": "PtAl2", "r2SCAN": 18.6, "PBEsol": 18.3, "RPBE": 15.8, "r2SCAN+rVV10": 19.4}, {"member": "AuAl2", "r2SCAN": 17.5, "PBEsol": 17.0, "RPBE": 14.4, "r2SCAN+rVV10": 18.2}], "agreement": {"margin": 0.3, "all methods": {"on_each_member's_sign": {"agree": 8, "disagree": 0}, "on_each_pair's_order": {"agree": 28, "disagree": 0}}, "PBEsol against r2SCAN": {"on_each_member's_sign": {"agree": 8, "disagree": 0}, "on_each_pair's_order": {"agree": 28, "disagree": 0}, "mean_difference": -0.689, "mean_absolute_difference_as_percent_of_the_mean_size": 4.6, "mean_absolute_difference_in_changes_between_members_as_percent_of_their_mean_size": 6.2}, "r2SCAN+rVV10 against r2SCAN": {"on_each_member's_sign": {"agree": 8, "disagree": 0}, "on_each_pair's_order": {"agree": 28, "disagree": 0}, "mean_difference": 0.936, "mean_absolute_difference_as_percent_of_the_mean_size": 5.8, "mean_absolute_difference_in_changes_between_members_as_percent_of_their_mean_size": 2.4}, "RPBE against r2SCAN": {"on_each_member's_sign": {"agree": 4, "disagree": 0}, "on_each_pair's_order": {"agree": 6, "disagree": 0}, "mean_difference": -3.92, "mean_absolute_difference_as_percent_of_the_mean_size": 17.0, "mean_absolute_difference_in_changes_between_members_as_percent_of_their_mean_size": 18.1}}}, {"quantity": "Griffith's toughness at its least, in MPa√m", "methods_and_checks": [{"for": ["CaF2", "SrF2", "BaF2", "CeO2"], "about": "The work of separation is the energy to part the crystal at a cut, per unit area, and so is the sum of the two new faces' energies. The rigid one moves the two sides apart with no atom relaxed, and the traction is its slope with the opening. r²SCAN relaxed a member in VASP 6.6.1 (a patched build), and any other functional is a single point on its structures, strained to its own lattice but for HSE06 and r²SCAN+rVV10. On the cases calculated so far, the main method missed its check against published measurements, most of them taken from abstracts or at second hand: Griffith's toughness was off by 31% (0.18 MPa√m) at the median of 37 measured planes of brittle crystals, and too low in 25, and the order was right in 92% of the pairs whose measurements differ by over 30%. The plane of lowest toughness was one that is seen to cleave most readily in 36 of 47 crystals."}, {"for": ["CoSi2", "NiSi2", "PtAl2", "AuAl2"], "about": "The work of separation is the energy to part the crystal at a cut, per unit area, and so is the sum of the two new faces' energies. The rigid one moves the two sides apart with no atom relaxed, and the traction is its slope with the opening. r²SCAN relaxed a member in VASP 6.6.1 (a patched build), and any other functional is a single point on its structures, strained to its own lattice but for HSE06 and r²SCAN+rVV10. The main method missed its check against published measurements, most of them taken from abstracts or at second hand: Griffith's toughness was off by 64% (1.3 MPa√m) at the median of 12 measured planes of metallic crystals, and too low in 9, as plastic flow adds to the real one, and the order was right in 60% of the pairs whose measurements differ by over 30%. The plane of lowest toughness was one that is seen to cleave most readily in 36 of 47 crystals."}], "members": [{"member": "CaF2", "r2SCAN": 0.345}, {"member": "CoSi2", "r2SCAN": 0.89}, {"member": "NiSi2", "r2SCAN": 0.66}, {"member": "SrF2", "r2SCAN": 0.296}, {"member": "BaF2", "r2SCAN": 0.228}, {"member": "CeO2", "r2SCAN": 0.61}, {"member": "PtAl2", "r2SCAN": 0.6}, {"member": "AuAl2", "r2SCAN": 0.57}]}]}